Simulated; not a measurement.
{"formula": "La2W2O9", "space_group": "P-1", "property": "spin–orbit splittings at the band edges", "method": {"name": "r²SCAN with spin–orbit coupling", "program": "dft", "known_error": "In our tests on 11 semiconductors with no atom heavier than tellurium, r²SCAN's split-off energies were typically 5% under the measured ones (in Carrier and Wei, arXiv:cond-mat/0403409), while its gaps are usually too narrow, and its spin splittings have had only one test against measurement (Sakano et al., arXiv:1205.3005)."}, "notes": ["The bands, and so the gap, were made self-consistent with spin–orbit coupling, with no atom moved.", "The crystal has an inversion, which with time reversal keeps every level twofold, so no band's spins are split.", "Coordinates of k are in the reciprocal axes of the conventional cell.", "The remaining notes are on the crystal's structure and ground state.", "In a wide-gap oxide of Ti, V, Nb, Ta, Mo or W, the gap in r²SCAN is typically 0 to 15% below the measured edge of absorption, by our tests."], "structure": {"cell": {"a": 7.048, "b": 7.291, "c": 7.305, "alpha": 70.41, "beta": 83.42, "gamma": 84.98}, "sites": [["La", "2i", 0.124, 0.4123, 0.2708], ["La", "2i", 0.3427, 0.8486, 0.7419], ["W", "2i", 0.222, 0.9384, 0.2711], ["W", "2i", 0.3435, 0.3543, 0.7972], ["O", "2i", 0.0091, 0.0956, 0.2287], ["O", "2i", 0.1582, 0.7458, 0.4908], ["O", "2i", 0.1545, 0.3539, 0.6502], ["O", "2i", 0.1818, 0.5282, 0.9039], ["O", "2i", 0.2275, 0.818, 0.0887], ["O", "2i", 0.3127, 0.0899, 0.4167], ["O", "2i", 0.3565, 0.1971, 0.0545], ["O", "2i", 0.4787, 0.4649, 0.2919], ["O", "2i", 0.4873, 0.1543, 0.7233]], "relaxed_in": "r²SCAN", "starting_structure": "a measured one from the Crystallography Open Database"}, "values": {"r²SCAN_gap_without_the_coupling_eV": 3.47, "r²SCAN_gap_with_the_coupling_eV": 3.44, "valence_top_at": "zone-boundary point k = (0, 0.5, 0)", "conduction_bottom_at": "zone-boundary point k = (0, 0.5, 0)", "valence_spin_splitting_meV": 0, "valence_spin_splitting_coefficient_α_eV_Å": 0, "conduction_spin_splitting_meV": 0, "conduction_spin_splitting_coefficient_α_eV_Å": 0}, "ground_state": {"method": "r²SCAN", "program": "dft", "energy_above_hull_meV_per_atom": 0, "magnetic_order": "none"}, "notes_on_the_results": {"notes": ["Without the coupling, neither edge is a threefold level that lies clear of the other bands, so no split-off energy is given."]}, "run_times": {"this_property": ["r²SCAN+SOC single point with band energies (26 atoms, 36 k-points, with a search for the band edges): 11 min on 16 vCPUs (AMD EPYC)."]}}